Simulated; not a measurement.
{"step": "Rh(cod)(Cp)* → Rh(Cp)* + cod*", "abbreviations": {"cod": "1,5-cyclooctadiene, C8H12", "Cp": "cyclopentadienyl, C5H5"}, "face": "Rh(100)", "about": "Part of a network of reactions for the thermal atomic layer deposition of Rh on itself. The slab was cut from the crystal at rev-vdW-DF2's lattice (a = 3.811 Å), and is 7.6 Å thick, with its lowest 60% of atoms held. In rev-vdW-DF2 its surface energy is 14% above that of the lowest face that was tried, (111). In rev-vdW-DF2's tests of this slab with Cl, CO and an adatom, a finer k-mesh than the energies' moved an energy of adsorption by up to 0.01 eV (0.6%), a wider cell (where the site was the same) by 0.007 eV (0.4%), and more held layers by 0.02 eV (1.1%), where the percentages are of those energies' mean size.", "method": "Plane-wave PAW DFT in our DFT code. rev-vdW-DF2 made the structures and vibrations, from starts that learned potentials proposed, and r²SCAN+rVV10, optB88-vdW and RPBE are single points on those structures. optB88-vdW is close kin to rev-vdW-DF2, so their agreement shows little, and RPBE has no dispersion, so it binds large fragments too weakly. A star marks what is adsorbed. Each fragment is alone in its cell on a clean face, where a film that grows is crowded and rough. Energies are electronic, with no zero-point energy unless they say so. The slab is Rh125, with its lowest 75 atoms held, in a cell of 1.82 nm² by 27.5 Å, with a dipole correction. Its k-mesh is 2×2 shifted for structures and 3×3 shifted for energies, which are extrapolated from a Gaussian smearing of 0.2 eV. Each energy had a search for lower electronic states. rev-vdW-DF2's also tested for a magnet, and the other methods have spin only where it found one. Wavenumbers are with the slab held still, so by the reduced mass the stretch of a bond to one of its atoms is too low, by up to about half where that atom is much the lighter. Reactants and products are each at their lowest found, and apart, from runs that aren't among those timed here. For a metal complex that any cycle doses, a whole silane, H2, O2, O3 and N2O, that is only among the forms in which it lands from the gas. Free molecules and solids were relaxed in rev-vdW-DF2 too, in cells and meshes of their own, and each method has one cutoff for them and the slab. Atoms count as bonded within 1.22 times the sum of their covalent radii plus 0.1 Å, and hollows of different stacking aren't told apart.", "search": "The learned potential PET-MAD began 64 scans, and refined the lowest. Another learned potential climbed from 32 copies of the lowest tops. DFT tried 2 of the lowest paths, and a lower one may exist. Moves between sites and conformers are taken to be faster than the step. One calculator jumped between all these structures, which is the likely cause of any warning on its trajectory's energy.", "known_errors": ["Against 15 barriers of small molecules on Ru, Rh, Ir and NiAl, derived from measurements (three are those of functionals that match molecular beams, one of them RPBE), the mean absolute error was 0.41 eV (46% of the mean size) in rev-vdW-DF2, 0.50 (55%) in r²SCAN+rVV10, 0.35 (39%) in optB88-vdW and 0.16 (18%) in RPBE. On average rev-vdW-DF2 put the 7 from the gas 0.56 eV (77%) too low, the 5 splittings on the surface 0.29 eV (31%) too low and the 3 recombinations 0.28 eV (22%) too high. In rev-vdW-DF2, 29 differences between them of over 0.2 eV (0.87 on average) were 58% off, and 86% had the right sign. So rev-vdW-DF2 missed our pass mark (0.2 eV and 25%, with differences under 50% off and 85% right in sign). RPBE met it. Trends between faces are barely tested. No measured case had a halogen, a precursor or a large ligand, or was on Mo or a silicide.", "In all 26 whole reactions that were checked against tabulated enthalpies (of metal halides, carbonyls and RuO₄), all four methods put the way from the gaseous precursor to the film too far uphill, by a mean 1.6 to 1.9 eV a molecule (47% to 57% of the mean size). Their spread doesn't show this error, and how it's shared among the steps is unknown.", "A random 162 steps were searched again on PET-MAD alone, about three times as hard and from another seed. In rev-vdW-DF2 its top was over 0.1 eV lower (about 14% of a typical barrier) in 24, and that much higher in 11. Only 10 of the lower ones were converged saddles that lead to the products, and those were at most 0.5 eV lower.", "As a test of the program alone, VASP made r²SCAN+rVV10 single points on the same structures for 1099 steps of smaller fragments without spin. Its barriers differed from our DFT code's by a mean 0.004 eV (0.6% of their mean size), and by at most 0.03."], "outcome": "The top is a saddle that was converged on DFT's forces, with a negative curvature along its mode. DFT relaxations from its two sides gave the structures before and after it. Those could stop at 0.05 eV/Å, so either may be a shelf and no true minimum. It's the highest point of a path of several stages, not all of which DFT followed.", "reaction_energy_eV": {"rev-vdW-DF2": -1.72, "r²SCAN+rVV10": -1.91, "optB88-vdW": -1.74, "RPBE": -0.95, "range": "0.96 eV, 61% of their mean size (0.19 eV without RPBE)", "signs": "agree"}, "in_rev-vdW-DF2": {"apart": {"Rh(cod)(Cp)*": "C to 1 Rh (×4); C to 2 Rh", "Rh(Cp)*": "Rh to 4 Rh", "cod*": "C to 1 Rh (×4)"}, "along_the_path": {"before": {"eV_against_the_top_on_the_structures_mesh": -1.14, "parting_Rh1–C2_Å": 2.16, "bonded": "C to 2 Rh (×2); H to 1 Rh (×3); C to 1 Rh (×5)"}, "top": {"eV_against_the_top_on_the_structures_mesh": 0.0, "parting_Rh1–C2_Å": 3.03, "bonded": "C to 2 Rh (×2); H to 1 Rh; C to 1 Rh (×4)"}, "after": {"eV_against_the_top_on_the_structures_mesh": -0.21, "parting_Rh1–C2_Å": 4.63, "bonded": "C to 2 Rh (×2); H to 1 Rh (×2); C to 1 Rh (×4)"}}, "at_the_top": {"bonds_to_the_slab_Å": {"C12–Rh(s)": [2.1, 2.54], "H13–Rh(s)": [1.9], "C14–Rh(s)": [2.2, 2.53], "C22–Rh(s)": [2.14], "C24–Rh(s)": [2.24], "C28–Rh(s)": [2.39], "C30–Rh(s)": [2.17]}, "own_bonds_Å": {"C2–C4": 1.34, "C4–C6": 1.51, "C6–C9": 1.55, "C9–C12": 1.51, "C12–H13": 1.15, "C12–C14": 1.44, "C14–C16": 1.51, "C2–C19": 1.51, "C16–C19": 1.57, "C22–C24": 1.48, "Rh1–C26": 2.05, "C24–C26": 1.46, "Rh1–C28": 2.1, "C26–C28": 1.47, "C22–C30": 1.49, "C28–C30": 1.47}, "bader_charge_e": -0.19, "bader_charges_e": {"Rh1": 0.2, "C2": -0.06, "C4": -0.03, "C6": 0.03, "C9": 0.05, "C12": -0.12, "C14": -0.13, "C16": 0.05, "C19": 0.04, "C22": -0.09, "C24": -0.12, "C26": -0.13, "C28": -0.15, "C30": -0.1}, "work_function_eV": {"clean": 5.37, "with_it": 4.23}, "d_band_centre_of_the_bonded_atoms_when_clean_eV": -1.69, "largest_move_of_a_slab_atom_Å": 0.17, "wavenumbers_cm-1": "44i 30 40 47 63 85 102 114 118 125 143 156 174 194 257 259 285 341 353 395 418 451 465 529 531 571 657 692 706 718 721 745 771 772 791 796 804 841 843 858 900 911 914 927 930 944 964 972 994 1006 1017 1047 1078 1143 1153 1177 1188 1195 1215 1219 1219 1247 1258 1264 1283 1293 1300 1302 1321 1359 1364 1411 1420 1426 1447 1628 2368 2738 2746 2862 2913 2931 2945 2956 2964 2987 2992 3005 3018 3025 3034 3061 3073", "structure_Å": "Rh1 0.00 0.00 4.18; C2 1.97 -2.24 4.73; H3 1.60 -1.25 5.09; C4 1.07 -3.24 4.61; H5 0.03 -3.02 4.87; C6 1.33 -4.65 4.13; H7 0.36 -5.08 3.84; H8 1.70 -5.27 4.97; C9 2.30 -4.80 2.93; H10 2.11 -5.77 2.45; H11 3.35 -4.81 3.25; C12 2.10 -3.68 1.93; H13 0.97 -3.48 1.84; C14 2.88 -2.47 1.98; H15 2.27 -1.56 1.82; C16 3.97 -2.25 3.01; H17 4.80 -2.95 2.87; H18 4.39 -1.25 2.85; C19 3.45 -2.37 4.49; H20 3.98 -1.63 5.10; H21 3.76 -3.36 4.88; C22 -1.71 1.20 2.06; H23 -2.49 1.76 2.60; C24 -0.30 1.61 2.17; H25 0.00 2.59 2.55; C26 0.55 0.43 2.26; H27 1.64 0.43 2.20; C28 -0.35 -0.75 2.25; H29 -0.06 -1.80 2.31; C30 -1.74 -0.29 2.07; H31 -2.55 -0.82 2.59; Rh(s) 0.42 -3.68 0.03; Rh(s) 3.21 -3.66 0.16; Rh(s) 3.20 -0.91 0.02; Rh(s) -2.22 1.74 0.05; Rh(s) 0.45 1.81 0.06; Rh(s) 0.44 -0.94 0.00; Rh(s) -2.23 -0.92 0.06"}}, "notes": ["Rh(cod)(Cp)* is taken as it lands from the gas, with no full bond from its Rh to the slab. A form with one may be much lower, and may be the one in which it lands on another face.", "Whatever has over nine atoms other than H is in a wider cell than the rest. Each energy is taken against its own cell's clean slab."], "run_times": ["a search for a fragment's poses with the learned potential PET-MAD (156 atoms): 2,037 s on 16 vCPUs (AMD EPYC).", "a search for a step's saddles with the learned potential PET-MAD (156 atoms): 10,411 s on 16 vCPUs (AMD EPYC).", "rev-vdW-DF2 search for a saddle and its ends in our DFT code, with the learned potential PET-MAD choosing the steps (156 atoms): 4,661 s on 16 vCPUs (AMD EPYC).", "rev-vdW-DF2 relaxation of a slab in our DFT code (125 atoms): 209 s on 16 vCPUs (Intel Xeon).", "a run of our DFT code that needed more memory, 2 runs (125 to 156 atoms): 453 to 1,071 s each on 16 vCPUs (Intel Xeon).", "rev-vdW-DF2 single point on a slab in our DFT code, with a search for lower electronic states, 2 runs (125 to 156 atoms): 957 to 975 s each on 32 vCPUs (Intel Xeon).", "r²SCAN+rVV10 single point on a slab in our DFT code, with a search for lower electronic states, 2 runs (125 to 156 atoms): 522 to 551 s each on 16 vCPUs (AMD EPYC, Intel Xeon).", "optB88-vdW single point on a slab in our DFT code, with a search for lower electronic states, 2 runs (125 to 156 atoms): 224 to 230 s each on 16 vCPUs (AMD EPYC, Intel Xeon).", "RPBE single point on a slab in our DFT code, with a search for lower electronic states, 2 runs (125 to 156 atoms): 101 to 161 s each on 16 vCPUs (AMD EPYC).", "rev-vdW-DF2 single point on a slab in our DFT code, with a search for lower electronic states (125 atoms): 273 s on 16 vCPUs (Intel Xeon).", "searches for saddles and their ends with a learned potential, and not DFT (156 atoms): 40 s on one shared H100.", "rev-vdW-DF2 force constants of an adsorbate by finite differences in our DFT code, 6 runs (156 atoms): 1,498 to 4,210 s each on 16 vCPUs (AMD EPYC, Intel Xeon)."]}